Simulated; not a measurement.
{"material": "amorphous Ta₆₈Al₁₆Zr₁₆ oxide", "nominal_atomic_percent": {"Al": 4.91, "O": 69.33, "Ta": 20.86, "Zr": 4.91}, "how_its_cells_were_made": "The learned potential PET-MAD-S 1.6 cooled 6 melts of about 101 atoms (starting temperature 4100 to 4400 K) at 90 to 98 K/ps, with its pressure corrected to DFT's, to 45% of their starting temperature, and then to 300 K in a few ps. VASP, in r²SCAN+rVV10 without spin, then relaxed each glass's atoms and volume at 0 K. Springs kept the hot anions from pairing. So fast a quench leaves more disorder than a real glass has, and the composition may really crystallise or unmix.", "cell": "Number 1 of 6. One cell's values scatter about the glass's.", "atoms_in_the_cell": {"Al": 5, "O": 70, "Ta": 21, "Zr": 5}, "structure": {"method": "A learned potential's quench, last relaxed in r²SCAN+rVV10 by our DFT code.", "cubic_cell_side_angstrom": 11.097, "positions_angstrom": {"Al": [[1.65, 6.6, 1.36], [4.65, 0.21, 2.31], [0.22, 8.94, 10.96], [4.15, 1.35, 7.47], [0.17, 4.05, 2.8]], "O": [[9.63, 8.19, 11.0], [10.69, 5.85, 8.32], [4.73, 5.86, 9.27], [8.26, 0.13, 10.26], [6.24, 0.08, 1.51], [7.4, 4.14, 8.76], [10.09, 9.64, 6.97], [9.72, 3.15, 10.14], [8.06, 1.7, 3.91], [9.96, 4.02, 1.63], [5.54, 4.68, 6.86], [5.51, 7.72, 2.85], [0.91, 3.78, 8.73], [1.24, 5.38, 2.63], [7.59, 9.82, 8.11], [1.59, 10.82, 7.35], [3.47, 7.91, 7.52], [4.26, 10.7, 7.21], [5.66, 1.82, 6.14], [0.19, 8.3, 9.11], [1.22, 10.98, 2.38], [10.58, 0.68, 4.45], [7.49, 7.19, 9.14], [3.07, 1.49, 8.97], [0.72, 5.68, 0.03], [7.99, 6.96, 1.88], [10.63, 3.46, 6.4], [1.57, 10.04, 10.41], [3.16, 6.45, 0.38], [10.07, 3.32, 3.95], [2.72, 7.19, 3.03], [0.91, 1.55, 0.03], [9.02, 7.38, 6.8], [8.25, 0.32, 5.98], [1.14, 8.67, 6.35], [5.21, 2.44, 8.47], [3.44, 1.32, 3.13], [8.03, 3.26, 5.99], [3.71, 9.88, 2.22], [1.02, 8.25, 1.34], [10.36, 10.33, 0.82], [10.42, 0.4, 9.25], [2.09, 10.46, 4.95], [3.09, 1.94, 6.14], [5.53, 0.46, 3.95], [8.07, 2.27, 0.76], [11.07, 9.39, 4.02], [7.91, 1.66, 8.1], [3.33, 3.7, 10.78], [8.47, 10.24, 3.18], [3.93, 8.89, 4.93], [0.48, 6.37, 6.19], [6.63, 6.12, 4.38], [3.75, 1.18, 0.76], [6.48, 5.73, 0.28], [6.74, 9.21, 5.11], [1.74, 4.37, 5.15], [4.7, 5.21, 2.04], [9.97, 1.33, 2.06], [9.03, 5.6, 10.57], [7.3, 4.2, 2.52], [2.75, 5.13, 7.47], [5.9, 7.36, 6.77], [6.73, 8.72, 11.05], [10.43, 1.0, 6.83], [5.79, 3.29, 10.91], [5.33, 0.32, 10.0], [4.08, 6.36, 5.3], [4.35, 3.74, 4.2], [1.39, 2.83, 2.53]], "Ta": [[8.1, 7.26, 11.09], [8.91, 0.16, 8.0], [4.29, 6.1, 7.44], [9.55, 2.21, 5.5], [1.99, 1.38, 1.63], [10.86, 4.77, 9.87], [0.3, 10.54, 5.8], [5.48, 7.7, 4.71], [4.28, 2.02, 4.74], [4.41, 2.16, 10.27], [10.87, 7.74, 7.41], [7.47, 8.02, 7.56], [6.65, 3.25, 7.28], [0.91, 4.68, 6.89], [4.45, 5.24, 0.01], [8.65, 2.91, 2.49], [10.32, 10.6, 2.71], [6.46, 5.98, 2.5], [6.65, 10.57, 10.93], [3.03, 9.48, 6.55], [7.29, 10.95, 4.46]], "Zr": [[9.82, 1.28, 11.09], [7.74, 4.01, 10.65], [2.25, 9.11, 3.16], [2.98, 5.31, 3.9], [1.37, 0.4, 9.28]]}}, "density": {"method": "The volume that VASP's r²SCAN+rVV10 gave after the learned potential's quench.", "known_error": "It was 4% from the measured density (root mean square) in 45 oxide glasses and dense films.", "g_per_cm3": 6.7}, "thermal_conductivity": {"method": "Calculated by the harmonic theory of Allen and Feldman, in r²SCAN+rVV10 without spin, by our plane-wave PAW DFT code. That relaxed the cell's atoms again at its volume, to 0.003 eV/Å, and found its force constants by perturbation theory, at 500 eV and Γ. They were interpolated to 4×4×4 wavevectors, with the long-ranged forces of the Born charges. A mode's diffusivity sums its couplings to the others by the heat flux, and we gave that sum's delta function a Gaussian's standard deviation of 1.1 meV, which is four spacings of the lower half of the modes. The modes have Bose–Einstein statistics, and the structure is frozen at every temperature. Anharmonicity, the long free paths of sound waves, any electrons' heat and a film's interfaces are left out.", "known_error": "It usually reads low, and it failed its check on films. For about 55 bulk oxide glasses at room temperature, it gave a median 0.8 of the measured value, and 0.65 to 1.1 for eight in ten. About a quarter of those were measured as diffusivities, which we multiplied by our own heat capacities. For 19 oxide and nitride films the median was 0.8 too, but that range was 0.5 to 1.6, and it predicted the changes between one laboratory's films no better than assuming none. In–Zn and In–Ga–Zn oxides read 0.45 to 0.75, and no oxide of Hf or Zr could be checked. Other temperatures are nearly unchecked, and the cold values can be much lower still, as Si₃N₄'s was at 100 K.", "at_300_k_w_per_m_k": 0.708, "along_x_y_and_z_at_300_k_w_per_m_k": [0.704, 0.691, 0.73], "by_temperature_w_per_m_k": {"100 K": 0.356, "150 K": 0.489, "200 K": 0.585, "250 K": 0.656, "300 K": 0.708, "400 K": 0.777, "500 K": 0.816, "600 K": 0.841}}, "dielectric_response": {"method": "Perturbation theory in r²SCAN+rVV10 by our DFT code, on a shifted 2×2×2 mesh, with the ions' part from the harmonic modes at Γ. One soft mode can dominate that part in a cell.", "known_error": "These weren't themselves checked against measurements. In 356 oxide cells both constants were a median 2% above those of a method in VASP, whose static constant erred by about 25% against measured oxides. That one was 1.6 to 1.8 times too high for five of nine films with much La or Zr, and only 0.4 to 0.6 of the four highest measured constants, those of Nb₂O₅, SrTa₂O₆, LaLuO₃ and a bismuth borate.", "electronic_dielectric_constant": 4.04, "static_dielectric_constant": 16.3, "mean_born_charges_e": {"Al": 3.31, "O": -2.35, "Ta": 5.85, "Zr": 5.1}}, "run_times": ["r²SCAN+rVV10 relaxation, perturbation theory with a field and Allen–Feldman sums in our DFT code (101 atoms): 625 s on 16 vCPUs (AMD EPYC)."]}